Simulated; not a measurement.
{"formula": "Rb2Pt3S4", "space_group": "Fmmm", "property": "Seebeck coefficient against doping and temperature", "of": {"carriers": "holes"}, "method": {"name": "Boltzmann equation at a constant relaxation time, on HSE06's bands with spin–orbit coupling, as our own script fitted them to its levels and r²SCAN's", "program": "The DFT code and BoltzTraP2 26.3.1", "known_error": "In our only tests with gaps over 1 eV in r²SCAN, on three oxides and TiCoSb, whose gaps reach 2.2 eV, it fell short of all 14 measured coefficients, typically by a third."}, "notes": ["BoltzTraP2 interpolated the bands from 268 k-points that symmetry leaves distinct, and misses further points near the edges by about 1 meV.", "Each mass is that of one parabolic band with as many holes and the same conductivity or Seebeck coefficient.", "The values without an axis are for grains of all orientations side by side.", "While one sign of carrier conducts, the coefficient depends on how the relaxation time changes with energy, and not on its length. The second set of values has scattering in proportion to the density of states, which in doped crystals missed measurements by more, nearly always falling short, and sometimes had the wrong sign.", "Doping only moves the Fermi level in the static crystal's bands, which is crude at 10²¹ per cm³. Phonon drag and polarons are left out, and whether the crystal can be so doped or so heated isn't calculated.", "The remaining notes are on the crystal's structure and ground state.", "The gap in r²SCAN+rVV10 is typically 20 to 30% too narrow, by our tests."], "structure": {"cell": {"a": 6.344, "b": 10.894, "c": 12.715}, "sites": [["Rb", "8i", 0, 0, 0.3479], ["Pt", "4a", 0, 0, 0], ["Pt", "8e", 0.25, 0.25, 0], ["S", "16m", 0, 0.1671, 0.1172]], "relaxed_in": "r²SCAN+rVV10", "starting_structure": "a measured one from the Crystallography Open Database"}, "values": {"net_doping_per_cm3": [1e+18, 1e+19, 1e+20, 1e+21], "seebeck_coefficient_microvolt_per_K": {"300 K": [502, 307, 135, 62], "600 K": [624, 426, 240, 101], "900 K": [702, 504, 310, 139]}, "seebeck_coefficient_with_scattering_by_density_of_states_microvolt_per_K": {"300 K": [440, 246, 79, -43], "600 K": [540, 342, 152, -9], "900 K": [613, 415, 220, 40]}, "seebeck_coefficient_by_axis_microvolt_per_K": {"a": {"300 K": [513, 318, 149, 90], "600 K": [655, 458, 273, 130], "900 K": [735, 537, 342, 166]}, "b": {"300 K": [497, 302, 128, 47], "600 K": [611, 413, 226, 84], "900 K": [688, 490, 296, 125]}, "c": {"300 K": [502, 306, 132, 47], "600 K": [614, 417, 229, 87], "900 K": [688, 490, 296, 122]}}, "conductivity_over_relaxation_time_1e18_per_ohm_m_s": {"300 K": [0.025, 0.25, 2.3, 12], "600 K": [0.017, 0.17, 1.5, 9.2], "900 K": [0.0099, 0.099, 0.94, 6.7]}, "conductivity_over_relaxation_time_by_axis_1e18_per_ohm_m_s": {"a": {"300 K": [0.016, 0.16, 1.6, 12], "600 K": [0.013, 0.13, 1.2, 9.4], "900 K": [0.009, 0.089, 0.87, 7.0]}, "b": {"300 K": [0.029, 0.29, 2.6, 12], "600 K": [0.019, 0.18, 1.7, 8.9], "900 K": [0.01, 0.1, 0.96, 6.3]}, "c": {"300 K": [0.029, 0.29, 2.6, 12], "600 K": [0.019, 0.19, 1.7, 9.3], "900 K": [0.011, 0.11, 0.99, 6.6]}}, "fermi_level_below_the_valence_band_top_eV": {"300 K": [-0.09, -0.02, 0.06, 0.2], "600 K": [-0.25, -0.13, 0.0, 0.16], "900 K": [-0.45, -0.28, -0.09, 0.11]}, "conductivity_mass_in_electron_masses": {"300 K": [1.1, 1.1, 1.2, 2.3], "600 K": [1.7, 1.7, 1.8, 3.1], "900 K": [2.8, 2.9, 3.0, 4.2]}, "seebeck_mass_in_electron_masses": {"300 K": [1.1, 1.1, 1.1, 2.1], "600 K": [1.4, 1.4, 1.4, 1.8], "900 K": [1.7, 1.7, 1.7, 1.8]}, "highest_power_factor_over_relaxation_time_1e10_W_per_m_K2_s": {"300 K": 4.8, "600 K": 11, "900 K": 14}, "doping_at_that_power_factor_per_cm3": {"300 K": 8e+20, "600 K": 4e+20, "900 K": 6e+20}, "seebeck_coefficient_at_that_power_factor_microvolt_per_K": {"300 K": 68, "600 K": 149, "900 K": 178}, "with_a_coefficient_of_at_least_100_microvolt_per_K": {"highest_power_factor_over_relaxation_time_1e10_W_per_m_K2_s": {"300 K": 4.1}, "doping_at_that_power_factor_per_cm3": {"300 K": 1e+20}, "seebeck_coefficient_at_that_power_factor_microvolt_per_K": {"300 K": 130}}, "gap_of_these_bands_eV": 2.36}, "ground_state": {"method": "r²SCAN+rVV10", "program": "dft", "energy_above_hull_meV_per_atom": 16, "magnetic_order": "none"}, "notes_on_the_results": {"notes": ["The bands are r²SCAN's, corrected by a fit to HSE06's own levels at 38 k-points. Near the edges the fit misses a point that is left out of it by about 7 meV, on average.", "The bands have a gap of 2.36 eV, against a gap of 1.56 eV in r²SCAN with spin–orbit coupling.", "Within 0.3 eV of their top, the valence bands have maxima at the zone-boundary point k = (0, 1, 1) (one valley) and at Γ (one valley, 0.18 eV lower). Here k is in the reciprocal axes of the conventional cell. Valleys with a barrier of under 15 meV between them count as one.", "The highest power factor is sought among the dopings of 10¹⁷ to 10²¹ per cm³ that give the coefficient the carriers' own sign, and leave the Fermi level within 0.5 eV of the gap. At 300 K its coefficient is under 100 μV/K in size, so the carriers' own conduction of heat would leave a poor thermoelectric."]}, "run_times": {"this_property": ["r²SCAN single point, 2 runs (9 atoms): 6 s (45 k-points) and 10 s (180 k-points) on 4 vCPUs (AMD EPYC).", "r²SCAN single point with band energies, 3 runs (9 atoms, 45 k-points): from 6 s (bands at 15 k-points) to 13 s (bands at 60 k-points) on 4 vCPUs (AMD EPYC), summing to 27 s.", "r²SCAN+SOC single point with band energies, 7 runs (9 atoms, 45 k-points): from 7 s (bands at 13 k-points) to 32 s (bands at 84 k-points) on 16 vCPUs, summing to 2.2 min.", "Gaussian-process model of a hybrid's correction to the bands, 3 runs: 1 to 2 s each on 4 vCPUs (AMD EPYC), summing to 5 s.", "HSE06+SOC single point with band energies, 2 runs (9 atoms, 3×3×3 k-mesh, light settings): 79 s (bands at 12 k-points) and 2.1 min (bands at 18 k-points) on 16 vCPUs (Intel Xeon).", "BoltzTraP2, band interpolation and Boltzmann transport (9 atoms, 7 bands, 268 irreducible k-points): 5 s on 4 vCPUs (AMD EPYC).", "BoltzTraP2, band interpolation and search for valleys (9 atoms, 7 bands, 268 irreducible k-points): 3 s on 4 vCPUs (AMD EPYC).", "Together these used 93 vCPU-minutes."]}}